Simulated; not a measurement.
{"formula": "CeTbAgS4", "space_group": "Imma", "property": "relaxed structure and formation energy", "method": {"name": "r²SCAN+rVV10", "program": "our DFT code", "known_error": "On compounds with a large volume per atom in our tests, it missed measured formation enthalpies by 0.06 eV per atom and volumes by 1.7% on average. Its competing phases and elements may have used any of our builds. Put on one zero, their energies agreed within 0.13 meV per atom in nine of ten, but about one magnetic run in fifty ended in another state."}, "notes": ["A learned potential took the relaxation's first steps, and DFT finished it. No distortion of lower symmetry was looked for, except any that an order of spins or orbitals brings, so the crystal may be unstable against one.", "The hull is built from a list of measured and predicted phases of these elements, in the same method. Most of those were relaxed by a learned potential and then loosely by DFT, which in a few left the potential's cell as it was.", "A label such as S1 counts that element's sites, in the structure's order.", "Our list of phases has no other structure of this formula, so none was compared.", "Tb is calculated as trivalent, with its 4f electrons held in the core, so their moment and levels are left out. Its PAW file is pslibrary's, regenerated with an added f projector that was set by agreement with VASP.", "Holding 4f in the core leaves false steps in formation energy from one lanthanide to the next. The energy above the hull mostly cancels these steps. r²SCAN leaves the 4f electron of trivalent Ce at the Fermi level, which can make an insulator a metal. A partly filled 4f shell has several states in r²SCAN, and a calculation can end in one that is up to 0.1 eV per atom above the lowest. A frozen 4f shell overstates the lanthanides' contraction. In our r²SCAN tests against measured cells, insulators' volumes were typically 2% too large with Pr or Nd and 1 to 2% too small with Dy to Tm, against 0.5% too large with Y, La or Lu.", "r²SCAN+rVV10 puts Cu's and Ag's filled d levels too high, so such a compound's gap is typically 0.6 to 1.1 eV too narrow, and can close."], "caution": "Some of these results are doubtful; see the notes after them.", "structure": {"cell": {"a": 7.847, "b": 8.119, "c": 11.176}, "sites": [["Ag", "4e", 0, 0.25, 0.6328], ["Ce", "4a", 0, 0, 0], ["Tb", "4c", 0.25, 0.25, 0.25], ["S", "8h", 0, 0.0155, 0.2422], ["S", "8i", 0.2349, 0.25, 0.0047]], "relaxed_in": "r²SCAN+rVV10", "before_relaxation": {"source": "a calculated one from the Alexandria database", "space_group": "Imma", "cell": {"a": 7.922, "b": 8.175, "c": 11.294}, "sites": [["Ag", "4e", 0, 0.25, 0.6315], ["Ce", "4a", 0, 0, 0], ["Tb", "4c", 0.25, 0.25, 0.25], ["S", "8h", 0, 0.0166, 0.2409], ["S", "8i", 0.233, 0.25, 0.0059]]}}, "values": {"formation_energy_eV_per_atom": -1.718, "energy_above_hull_meV_per_atom": 71, "band_gap_eV": 1.1, "gap_is_direct": false, "least_direct_gap_eV": 1.11, "density_g_per_cm3": 4.99, "volume_Å3_per_atom": 25.43, "magnetic_order_without_the_4f_moments_of_Tb": "none", "dimensions_of_bonding": 3, "is_polar": false, "nearest_neighbours_Å": {"Ag–S": 2.57, "Ce–S": 2.71, "Tb–S": 2.74}, "neighbours": {"Ag": "4 S (2 at 2.57 and 2 at 2.59 Å) [AgS₄ tetrahedron, angles 107 to 114°]", "Ce": "6 S (2 at 2.71 and 4 at 2.74 Å) [CeS₆ octahedron, angles 84 to 96°]", "Tb": "6 S at 2.74 Å [TbS₆ octahedron, angles 86 to 94°]", "S1": "1 Ag at 2.57 Å, 1 Ce at 2.71 Å and 2 Tb at 2.74 Å", "S2": "1 Ag at 2.59 Å, 2 Ce at 2.74 Å and 1 Tb at 2.74 Å"}, "shortest_distances_of_other_pairs_Å": {"Tb–Tb": 3.92, "Ce–Tb": 3.97}, "lowest_mixture_of_other_formulas": [{"formula": "Ce3S5", "space_group": "Pnma", "share_of_atoms": 0.381, "formation_energy_eV_per_atom": -2.321, "structure_is_by_analogy": true}, {"formula": "TbS2", "space_group": "P2_1/c", "share_of_atoms": 0.286, "formation_energy_eV_per_atom": -2.064, "structure_is_from": "the Materials Project"}, {"formula": "TbAgS2", "space_group": "P-42_1m", "share_of_atoms": 0.191, "formation_energy_eV_per_atom": -1.575, "structure_is_by_analogy": true}, {"formula": "Ag2S", "space_group": "P2_1/c", "share_of_atoms": 0.143, "formation_energy_eV_per_atom": -0.107, "structure_is_from": "the Materials Project"}], "energy_above_that_mixture_meV_per_atom": 71}, "notes_on_the_results": {"notes": ["Through its 4 S, Ag shares corners with 6 Ce and 6 Tb. Through its 6 S, Ce shares edges with 2 Ce and 4 Tb, and corners with 6 Ag. Through its 6 S, Tb shares edges with 4 Ce and 2 Tb, and corners with 6 Ag.", "The formation energy is relative to fcc Ag, fcc Ce, hcp Tb (taken without spin, though weak 5d moments would lower that metal by about 20 meV per atom in r²SCAN with 4f frozen) and orthorhombic S₈.", "No moments survive from a start with parallel spins.", "The band gap is indirect, from a point near k = (0.11, 0, 0) to the zone-boundary point k = (0, 0, 1). The least direct gap lies at a point near k = (0.11, 0, 0). Here k is in the reciprocal axes of the conventional cell.", "Its Ce comes out tetravalent, with no moment, which is doubtful in a compound without N, O, F or Cl: in our tests Ce was trivalent in all 30 such compounds that had a gap and a measured structure, though most of their formulas ask for that. So the real crystal, if it exists, may have moments on Ce, and then a narrower gap or none, whatever the method's usual error."]}, "run_times": {"relaxation_and_ground_state": ["The learned potential PET-OMat, first guess at the structure, which DFT may not use (14 atoms): 9 s on 4 vCPUs (Intel Xeon).", "Our DFT code, r²SCAN+rVV10 single point, 2 runs (14 atoms): 15 s (5×5×5 k-mesh) and 17 s (3×3×3 k-mesh, spin-polarised) on 4 vCPUs (AMD EPYC).", "Our DFT code, r²SCAN+rVV10 relaxation (14 atoms, 3×3×3 k-mesh, 4 steps): 6 s on 16 vCPUs (AMD EPYC).", "Our DFT code, r²SCAN+rVV10 single point with band energies, 2 runs (14 atoms, 3×3×3 k-mesh): 6 s (bands at 54 k-points) and 6 s (bands at 39 k-points) on 16 vCPUs (AMD EPYC).", "Together these used 7.5 vCPU-minutes."]}}